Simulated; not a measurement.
{"formula": "Ba2CoTaO6", "space_group": "I4/mmm", "property": "band gap", "method": {"name": "HSE06, without phonons or spin–orbit coupling, but for the values that name the coupling", "program": "dft", "known_error": "In our tests on 44 magnetic insulators of 3d metals, HSE06 missed the measured gap, mostly an edge of absorption, by 0.7 eV on average, and was usually too wide."}, "notes": ["Whether the gap is direct is judged in the zone of the magnetic cell, which is twice as large as the crystal's primitive cell and folds its bands.", "Excitations within a partly filled d shell can absorb light far below this gap.", "That is with the moments along c, and is only an estimate, since a magnet's band edges may be other states in the two methods.", "The remaining notes are on the crystal's structure and ground state.", "r²SCAN+U can choose the wrong magnetic order, or give one to a crystal that really has none.", "With a U, an order of the d orbitals can distort a crystal far more than it really does."], "caution": "The crystal's structure or ground state is in some doubt; see the notes after the results.", "structure": {"cell": {"a": 5.816, "c": 7.873}, "sites": [["Ba", "4d", 0, 0.5, 0.25], ["Co", "2a", 0, 0, 0], ["Ta", "2b", 0, 0, 0.5], ["O", "4e", 0, 0, 0.2427], ["O", "8h", 0.259, 0.259, 0]], "relaxed_in": "r²SCAN+U (U = 2.3 eV on Co)", "starting_structure": "a calculated one from the Materials Project"}, "values": {"band_gap_eV": 2.6, "gap_type": "indirect, but nearly direct", "least_direct_gap_eV": 2.63, "band_gap_with_spin_orbit_eV": 2.55, "sizes_of_the_largest_moments_within_atomic_spheres_μB": {"Co": 3.07, "O": 0.17}}, "ground_state": {"method": "r²SCAN+U", "program": "dft", "energy_above_hull_meV_per_atom": 27, "band_gap_eV": 1.5, "band_gap_with_spin_orbit_eV": 1.44, "magnetic_order": "antiferromagnetic", "kind_of_order_is_decided_in_this_method": false}, "notes_on_the_results": {"notes": ["The gap with spin–orbit coupling is HSE06's, less the 0.05 eV that the coupling takes from the gap in r²SCAN+U on this structure.", "The remaining notes are on the crystal's structure and ground state.", "The crystal's relaxation began in space group Fm-3m with 10 atoms in the primitive cell, and didn't keep that symmetry.", "The crystal lies 27 meV per atom above another structure of this formula, one built by analogy with a form of Ba₂CrTaO₆, in space group P6_3/mmc."]}, "run_times": {"this_property": ["HSE06 single point with band energies (20 atoms, 30 k-points, bands at 5 k-points, spin-polarised): 96 s on 16 vCPUs (Intel Xeon)."]}}